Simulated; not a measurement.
{"material": "amorphous SiO₂/largely crystalline HfO₂ with an oxide layer of 75% Be and 25% Ca", "family": "dipole layers between amorphous silica and largely crystalline hafnia", "design": {"dopant": "Be", "codopant": "Ca", "share": 25}, "added_cations_1e14_per_cm2": {"Be": 5.44, "Ca": 1.81}, "method": "Learned potentials made this structure. NEP89 quenched the two films, and PET-MAD relaxed them, and then, with every mass set to 25 u, melted the middle of the stack at 5000 K, held it at 3200 K for 4.5 ps, cooled it to 1400 K in 9 ps and then to 100 K, and relaxed it. r²SCAN at 500 eV (PAW, Γ point, dipole correction) then relaxed it for up to 12 steps, towards 0.12 eV/Å. Atoms tagged 0 stayed where the potentials put them, and those tagged 2 moved as one body. The undoped stacks' and crystalline oxides' values were calculated beforehand in the DFT code, with the same PAW files. A threshold shift is the vacuum step of a blank, which is the same stack with a layer of HfO₂, less this stack's.", "check_against_measurements": "This method missed its check: for six elements, differences between mean shifts were 0.32 V off, where 0.25 was allowed and predicting no change gives 0.44. That supports a large change's direction, and not its size. The other quantities are unchecked. No measured shift was compared for Be. No measured shift was compared for Ca.", "limits": "There is no silicon channel, gate metal or fixed charge, and the layer was put at the interface by hand. The potentials have no explicit long-range electrostatics. PET-MAD's energies favour large dipoles more than r²SCAN's do, so it probably exaggerates differences between layers. The slab's free faces can set its gap. The melt's height is fixed by an assumed volume for each oxide, which the added thickness mostly repeats.", "note": "This is one small glass. Its step scatters from glass to glass by 0.6 to 1.2 V, depending on the layer, so only the mean of many is a prediction. A state's shares are as the DFT code divides it among the atoms, and another division would give other shares.", "zero_of_the_shifts": "The blank only adds HfO₂ to HfO₂, which should shift nothing, yet its vacuum step lies 0.26 ± 0.05 V from that of the stack with no layer, for an unknown cause. So the zero of these shifts is unsure by about that much, and those from the blank were mostly more negative than the measured ones. This layer's mean shift is negative from the blank and positive from the stack with no layer, so the calculation doesn't show which way it moves a threshold.", "threshold_shift_of_all_cells_V": {"mean": -0.222, "standard_error": 0.069, "cells": 128, "mean_from_the_stack_with_no_layer": 0.042}, "r2SCAN": {"vacuum_step_hafnia_less_silica_eV": -1.889, "slab_gap_eV": 3.348, "highest_filled_state_shares": {"O": 0.94, "Si": 0.04, "Hf": 0.0, "Be": 0.0, "Ca": 0.02}, "lowest_empty_state_shares": {"O": 0.48, "Si": 0.0, "Hf": 0.5, "Be": 0.01, "Ca": 0.01}, "threshold_shift_V": 0.494, "largest_force_left_eV_per_angstrom": 0.087, "dopants": {"Be": {"effective_coordination_number": 3.09, "oxygen_bond_angstrom": 1.558, "share_of_its_oxygens_on_Si": 0.56, "share_of_its_oxygens_on_Hf": 0.69}, "Ca": {"effective_coordination_number": 3.44, "oxygen_bond_angstrom": 2.261, "share_of_its_oxygens_on_Si": 0.86, "share_of_its_oxygens_on_Hf": 0.43}}, "Si_O_Si_bridges": 40, "oxygens_on_one_Si": 16, "O_O_bonds": 0}, "structure_from_the_learned_potentials": {"cell_angstrom": [10.5, 10.5, 28.0], "elements": "O O Si O Si O O O O O Si Si O O O O O O O Si O O Si O O O O O Si O O O O Si O Si O Si O O Si O O O Si O O O Si O Si Si Si Si Si O O O O O O O O O Si Si Si Si O Si O Si O O O Hf O O O O O O O Hf Hf O O O O O Hf Hf O O O O O O Hf Hf O O Hf O Hf O O Hf Hf O Hf Hf O O Hf O Hf O O Hf O O O O O O Hf O Hf O O Hf O O O Hf O Hf Hf O O Hf Hf O Be O Ca O Be Ca Be O Be O O Be O O Be O", "tags": "1110110010000111110001001100101010111010100110110100000000110000011111112122121211122221112122111121111112211221122212222121222211221112112221121111111111111111", "positions_angstrom": [[1.942, 3.3, 12.242], [10.205, 4.761, 9.599], [1.344, 0.772, 9.403], [2.556, 7.418, 8.792], [2.602, 3.343, 10.766], [8.994, 1.399, 13.737], [2.048, 0.667, 7.965], [3.734, 3.728, 6.031], [1.391, 9.693, 9.903], [0.396, 8.59, 7.747], [4.088, 7.032, 8.442], [5.14, 9.681, 6.913], [4.251, 5.845, 7.354], [4.193, 3.806, 10.88], [7.042, 0.624, 15.201], [0.019, 9.842, 14.344], [0.192, 7.37, 9.955], [0.124, 5.876, 12.05], [7.866, 5.01, 7.642], [4.957, 4.532, 6.716], [5.914, 10.472, 8.114], [8.256, 10.468, 9.333], [1.022, 4.642, 8.605], [4.654, 8.32, 7.652], [8.31, 2.017, 11.03], [6.322, 9.071, 10.362], [7.579, 8.41, 7.943], [7.849, 2.363, 8.382], [10.132, 0.865, 14.75], [9.134, 9.117, 5.871], [4.689, 2.408, 15.536], [1.551, 3.405, 7.693], [7.04, 4.247, 10.005], [1.189, 8.236, 9.096], [8.283, 7.836, 14.713], [10.013, 6.082, 10.623], [5.956, 5.541, 11.84], [7.139, 3.821, 8.462], [4.533, 9.268, 12.446], [9.204, 5.132, 5.499], [3.166, 5.713, 13.542], [6.347, 9.361, 5.837], [3.873, 10.435, 6.24], [2.17, 4.576, 9.755], [6.064, 9.196, 11.97], [7.524, 7.031, 5.756], [8.212, 4.345, 12.336], [2.318, 1.828, 10.201], [2.306, 0.413, 6.381], [6.903, 10.477, 12.604], [7.704, 5.474, 6.094], [7.001, 9.549, 8.937], [0.225, 5.644, 5.887], [2.143, 3.384, 6.151], [7.676, 8.526, 6.318], [5.615, 3.677, 7.933], [6.231, 4.824, 5.687], [2.024, 1.841, 5.648], [4.739, 6.408, 9.779], [10.341, 1.428, 9.378], [0.423, 7.21, 5.431], [0.58, 5.734, 7.481], [1.295, 9.807, 5.716], [1.266, 4.502, 5.322], [0.193, 8.676, 6.156], [4.543, 5.407, 11.048], [7.432, 5.237, 11.226], [8.696, 1.506, 9.561], [8.39, 6.401, 10.683], [6.754, 7.564, 14.295], [6.697, 7.898, 12.728], [7.351, 1.072, 13.68], [9.283, 6.833, 20.843], [6.723, 2.543, 13.346], [7.534, 9.585, 22.616], [5.786, 8.296, 22.237], [2.616, 2.92, 17.797], [2.288, 4.313, 20.653], [3.166, 8.682, 16.935], [4.037, 1.903, 22.675], [6.156, 6.144, 14.787], [9.127, 2.518, 17.794], [2.678, 9.558, 14.367], [9.29, 3.054, 22.241], [0.535, 0.469, 21.142], [5.792, 4.304, 20.656], [0.539, 1.903, 22.67], [0.762, 2.009, 15.007], [0.835, 0.755, 18.848], [7.689, 3.978, 15.983], [9.284, 8.297, 22.235], [9.606, 7.557, 18.861], [4.031, 9.587, 22.611], [7.535, 7.145, 22.663], [0.453, 4.082, 17.17], [3.852, 0.31, 18.992], [3.973, 5.35, 19.029], [5.397, 7.522, 17.862], [7.535, 5.714, 21.137], [0.688, 2.012, 17.271], [7.469, 0.375, 19.043], [5.598, 0.03, 17.085], [6.328, 9.092, 18.617], [4.162, 4.474, 13.927], [2.172, 9.761, 18.437], [4.033, 7.147, 22.663], [4.035, 4.342, 22.608], [7.729, 1.11, 17.282], [4.272, 1.612, 17.358], [0.531, 9.588, 22.607], [4.034, 5.716, 21.137], [9.552, 8.542, 15.972], [7.606, 5.167, 18.789], [7.54, 1.901, 22.678], [4.036, 0.469, 21.149], [0.537, 4.344, 22.604], [4.461, 6.96, 16.276], [5.789, 9.555, 20.658], [2.286, 6.835, 20.839], [5.79, 3.051, 22.243], [2.288, 1.583, 20.854], [9.26, 6.713, 17.056], [5.785, 6.829, 20.846], [7.73, 7.92, 19.201], [2.283, 9.559, 20.653], [9.288, 4.308, 20.653], [2.288, 3.055, 22.239], [5.789, 1.58, 20.861], [5.882, 4.03, 14.942], [9.654, 0.556, 16.312], [9.286, 1.583, 20.857], [7.537, 0.466, 21.15], [0.286, 8.81, 17.89], [2.413, 0.536, 16.694], [5.073, 4.953, 16.649], [2.284, 8.299, 22.232], [0.49, 5.961, 19.044], [5.75, 4.517, 18.5], [0.535, 5.718, 21.131], [7.54, 4.341, 22.611], [9.28, 9.558, 20.656], [8.936, 4.571, 17.368], [2.104, 4.883, 18.276], [0.536, 7.148, 22.659], [1.615, 6.401, 15.443], [1.754, 5.361, 14.278], [2.934, 2.451, 14.027], [3.6, 7.161, 14.256], [3.757, 8.682, 13.592], [0.005, 4.141, 13.131], [6.413, 9.801, 15.898], [5.737, 8.564, 15.18], [2.871, 9.747, 15.883], [7.75, 9.405, 16.916], [5.954, 2.592, 18.014], [7.699, 2.927, 12.056], [0.796, 7.7, 15.216], [3.338, 6.022, 11.969], [1.259, 8.923, 14.392], [2.533, 6.076, 16.714]]}, "structure_after_r2SCAN": {"cell_angstrom": [10.5, 10.5, 28.0], "elements": "O O Si O Si O O O O O Si Si O O O O O O O Si O O Si O O O O O Si O O O O Si O Si O Si O O Si O O O Si O O O Si O Si Si Si Si Si O O O O O O O O O Si Si Si Si O Si O Si O O O Hf O O O O O O O Hf Hf O O O O O Hf Hf O O O O O O Hf Hf O O Hf O Hf O O Hf Hf O Hf Hf O O Hf O Hf O O Hf O O O O O O Hf O Hf O O Hf O O O Hf O Hf Hf O O Hf Hf O Be O Ca O Be Ca Be O Be O O Be O O Be O", "tags": "1110110010000111110001001100101010111010100110110100000000110000011111112122121211122221112122111121111112211221122212222121222211221112112221121111111111111111", "positions_angstrom": [[2.115, 3.251, 12.24], [10.22, 4.738, 9.609], [1.346, 0.765, 9.389], [2.556, 7.418, 8.792], [2.675, 3.315, 10.723], [9.331, 1.15, 13.686], [2.048, 0.667, 7.965], [3.734, 3.728, 6.031], [1.388, 9.693, 9.89], [0.396, 8.59, 7.747], [4.088, 7.032, 8.442], [5.14, 9.681, 6.913], [4.251, 5.845, 7.354], [4.272, 3.767, 10.759], [7.415, 0.368, 15.157], [0.318, 9.559, 14.305], [0.232, 7.35, 9.984], [0.178, 5.816, 12.061], [7.866, 5.01, 7.642], [4.957, 4.532, 6.716], [5.914, 10.472, 8.114], [8.248, 10.479, 9.333], [1.022, 4.642, 8.605], [4.654, 8.32, 7.652], [8.423, 2.007, 11.022], [6.417, 8.963, 10.345], [7.579, 8.41, 7.943], [7.849, 2.363, 8.382], [10.461, 0.589, 14.705], [9.134, 9.117, 5.871], [5.004, 2.181, 15.47], [1.551, 3.405, 7.693], [7.078, 4.225, 10.01], [1.189, 8.236, 9.096], [8.652, 7.515, 14.671], [10.057, 6.054, 10.64], [5.992, 5.545, 11.802], [7.139, 3.821, 8.462], [4.806, 8.999, 12.469], [9.204, 5.132, 5.499], [3.425, 5.49, 13.536], [6.347, 9.361, 5.837], [3.873, 10.435, 6.24], [2.179, 4.563, 9.759], [6.316, 9.011, 11.963], [7.524, 7.031, 5.756], [8.207, 4.313, 12.384], [2.329, 1.81, 10.183], [2.306, 0.413, 6.381], [7.149, 10.313, 12.554], [7.704, 5.474, 6.094], [7.001, 9.549, 8.937], [0.225, 5.644, 5.887], [2.143, 3.384, 6.151], [7.676, 8.526, 6.318], [5.615, 3.677, 7.933], [6.231, 4.824, 5.687], [2.024, 1.841, 5.648], [4.759, 6.419, 9.769], [10.356, 1.426, 9.323], [0.423, 7.21, 5.431], [0.58, 5.734, 7.481], [1.295, 9.807, 5.716], [1.266, 4.502, 5.322], [0.193, 8.676, 6.156], [4.604, 5.364, 10.986], [7.471, 5.204, 11.232], [8.722, 1.504, 9.53], [8.442, 6.356, 10.7], [7.113, 7.328, 14.238], [7.061, 7.751, 12.691], [7.687, 0.85, 13.64], [9.731, 6.484, 20.777], [7.029, 2.326, 13.383], [7.981, 9.237, 22.551], [6.234, 7.948, 22.171], [3.005, 2.611, 17.745], [2.735, 3.964, 20.588], [3.563, 8.404, 16.869], [4.485, 1.554, 22.61], [6.49, 5.904, 14.699], [9.504, 2.253, 17.742], [2.962, 9.289, 14.334], [9.737, 2.705, 22.175], [0.982, 0.12, 21.077], [6.239, 3.956, 20.591], [0.987, 1.554, 22.604], [1.099, 1.72, 14.978], [1.244, 0.458, 18.799], [8.079, 3.762, 15.905], [9.732, 7.949, 22.17], [10.044, 7.242, 18.815], [4.478, 9.238, 22.545], [7.982, 6.796, 22.598], [0.86, 3.792, 17.102], [4.266, 0.004, 18.93], [4.404, 5.019, 18.972], [5.789, 7.217, 17.834], [7.983, 5.365, 21.071], [1.063, 1.716, 17.222], [7.906, 0.067, 18.981], [5.991, -0.234, 17.035], [6.756, 8.781, 18.543], [4.472, 4.277, 13.868], [2.582, 9.465, 18.38], [4.48, 6.798, 22.597], [4.483, 3.994, 22.543], [8.088, 0.856, 17.24], [4.655, 1.328, 17.267], [0.978, 9.239, 22.542], [4.481, 5.367, 21.071], [9.897, 8.259, 15.936], [8.038, 4.873, 18.738], [7.987, 1.552, 22.612], [4.483, 0.12, 21.083], [0.984, 3.995, 22.539], [4.85, 6.7, 16.233], [6.237, 9.207, 20.593], [2.734, 6.487, 20.773], [6.237, 2.702, 22.178], [2.736, 1.234, 20.789], [9.673, 6.418, 17.009], [6.232, 6.48, 20.781], [8.162, 7.619, 19.124], [2.73, 9.21, 20.587], [9.735, 3.959, 20.588], [2.736, 2.706, 22.173], [6.236, 1.231, 20.796], [6.23, 3.811, 14.864], [10.003, 0.286, 16.272], [9.734, 1.235, 20.791], [7.984, 0.117, 21.084], [0.679, 8.527, 17.852], [2.783, 0.244, 16.648], [5.472, 4.688, 16.595], [2.732, 7.95, 22.167], [0.933, 5.645, 18.986], [6.18, 4.235, 18.426], [0.982, 5.369, 21.066], [7.987, 3.993, 22.546], [9.727, 9.21, 20.591], [9.344, 4.286, 17.298], [2.533, 4.567, 18.21], [0.983, 6.799, 22.593], [1.97, 6.147, 15.469], [2.039, 5.102, 14.302], [3.166, 2.365, 14.004], [3.913, 6.908, 14.262], [4.02, 8.404, 13.585], [0.17, 4.067, 13.104], [6.795, 9.546, 15.855], [6.114, 8.306, 15.154], [3.208, 9.464, 15.827], [8.113, 9.119, 16.841], [6.35, 2.311, 17.926], [7.825, 2.862, 12.073], [1.158, 7.436, 15.217], [3.416, 5.888, 11.979], [1.563, 8.649, 14.36], [2.941, 5.79, 16.681]]}, "run_times": ["melt and quench of 2 cells with the learned potential PET-MAD, 64 runs (160 atoms): 3,147 to 11,234 s each on 4 vCPUs (AMD EPYC, Intel Xeon).", "r²SCAN relaxation, 128 runs (160 atoms): 100 to 1,109 s each on 16 vCPUs (AMD EPYC, Intel Xeon).", "HSE06 single point, 4 runs (160 atoms): 388 to 697 s each on 16 vCPUs (AMD EPYC, Intel Xeon)."]}